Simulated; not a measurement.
{"formula": "KCu2F5", "space_group": "Imma", "property": "magnetic ground state among collinear orders", "method": {"name": "r²SCAN+U (U = 3 eV on Cu)", "program": "dft", "known_error": "It can choose the wrong order, or give one to a crystal that really has none, and on three antiferromagnets of divalent Cu in our tests, r²SCAN with a U made the strongest coupling 1.3 to 1.9 times the measured one. Its competing phases and elements may have used any of our builds. Put on one zero, their energies agreed within 0.13 meV per atom in nine of ten, but about one magnetic run in fifty ended in another state."}, "notes": ["The moments are spins alone, and a site's is that within a sphere whose radius is about 0.4 of its atom's shortest bond.", "A label such as Cu1 counts that element's sites, in the structure's order.", "In our tests on five chlorides and bromides, the gap in r²SCAN with a U was up to 1.5 eV too narrow. We have tested no fluoride, whose gap may be several eV too narrow."], "caution": "Some of these results are doubtful; see the notes after them.", "structure": {"cell": {"a": 6.082, "b": 7.065, "c": 10.532}, "sites": [["K", "4e", 0, 0.25, 0.581], ["Cu", "4a", 0, 0, 0], ["Cu", "4c", 0.25, 0.25, 0.25], ["F", "4e", 0, 0.25, 0.9326], ["F", "16j", 0.2549, 0.0644, 0.1235]], "relaxed_in": "r²SCAN+U (U = 3 eV on Cu)", "starting_structure": "a calculated one, made by putting other elements into a structure from the Materials Project or the Crystallography Open Database and relaxing it with the learned potential PET-OMat"}, "values": {"magnetic_order": "antiferromagnetic", "kind_of_order_is_decided_in_this_method": true, "net_moment_μB_per_formula_unit": 0.0, "site_moments_μB": {"Cu1": [0.81, -0.81], "Cu2": [0.76, -0.76], "F2": [0.07, -0.07, 0.04, -0.04]}, "list_of_orders": [{"order": "the ground state's order (spins opposed in all of the Cu2–Cu2 pairs at 3.04 Å, half of the Cu1–Cu2 pairs at 3.52 Å, all of the Cu1–Cu1 pairs at 3.53 Å and 2/3 at 6.08 Å)", "energy_meV_per_magnetic_atom": -12.7}, {"order": "spins opposed in none of the Cu2–Cu2 pairs at 3.04 Å, half of the Cu1–Cu2 pairs at 3.52 Å, all of the Cu1–Cu1 pairs at 3.53 Å and none at 6.08 Å", "energy_meV_per_magnetic_atom": -12.1}, {"order": "spins opposed in all of the Cu2–Cu2 pairs at 3.04 Å, half of the Cu1–Cu2 pairs at 3.52 Å, all of the Cu1–Cu1 pairs at 3.53 Å and none at 6.08 Å", "energy_meV_per_magnetic_atom": -11.7}, {"order": "parallel spins", "energy_meV_per_magnetic_atom": 0}]}, "ground_state": {"method": "r²SCAN+U", "program": "dft", "energy_above_hull_meV_per_atom": 48}, "notes_on_the_results": {"notes": ["By their coarse meshes of k-points, the list's energies can be several meV off.", "Spins are opposed in all of the Cu2–Cu2 pairs at 3.04 Å and in half of the Cu1–Cu2 pairs at 3.52 Å. The spins form alternating (110) layers, 2.3 Å apart.", "This is the lowest state found from 12 collinear starts. The list's distances and energies, per Cu, are from rougher runs with fewer k-points, on the structure relaxed from parallel spins. With the full k-points, and relaxed only where that promised a gain, this state lies 12.7 meV per Cu below parallel spins. Relaxing this order promised next to no gain, so its structure is the one to which the parallel start relaxed. In rougher runs, whose k-points may differ, another magnetic order lies only 1.4 meV per Cu above the one that is given, and has a gap in r²SCAN+U that is about 0.4 eV narrower. The list leaves out further states, from −11.3 up.", "The electrons with a U may settle in several states, and this is the lowest that a search found in this cell."]}}